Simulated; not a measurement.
{"fragment": "Si2Cl6", "formula": "Si2Cl6", "covered_by": "(EtCp)*, 4 in the cell, or 2.7 a nm²", "abbreviations": {"EtCp": "ethylcyclopentadienyl, C7H9"}, "face": "CoSi₂(111)", "about": "Part of a network of reactions for the thermal atomic layer deposition of CoSi2 on itself. The slab was cut from the crystal at rev-vdW-DF2's lattice (a = 5.349 Å), and is 10.7 Å thick, with its lowest 50% of atoms held and Si outermost. In rev-vdW-DF2 it had the lowest surface energy of 18 endings of 9 low-index faces that aren't polar, each in its smallest cell, at chemical potentials midway between those of the film's equilibria with its two neighbouring solids. In rev-vdW-DF2's tests of this slab with Cl, CO and an adatom, a finer k-mesh than the energies' moved an energy of adsorption by up to 0.02 eV (1.6%), a wider cell (where the site was the same) by 0.01 eV (1.2%), and more held layers by 0.09 eV (7.5%), where the percentages are of those energies' mean size.", "method": "Plane-wave PAW DFT in our DFT code. rev-vdW-DF2 made the structures and vibrations, from starts that learned potentials proposed, and r²SCAN+rVV10, optB88-vdW and RPBE are single points on those structures. optB88-vdW is close kin to rev-vdW-DF2, so their agreement shows little. RPBE has no dispersion, so it binds large fragments too weakly, to the slab and to each other. A star marks what is adsorbed. Energies are electronic, with no zero-point energy unless they say so. PET-MAD ran with D3 dispersion. The slab is Co48Si96, with its lowest 72 atoms held, in a cell of 1.49 nm² by 32.5 Å, with a dipole correction. Its k-mesh is 2×2 shifted for structures and 3×3 shifted for energies, which are extrapolated from a Gaussian smearing of 0.2 eV. Each energy had a search for lower electronic states. rev-vdW-DF2's also tested for a magnet, and the other methods have spin only where it found one. In a bond or a structure the slab's atoms are marked (s) and the layer's (l), and z is from the slab's highest atom under the layer alone. Atoms count as bonded within 1.22 times the sum of their covalent radii plus 0.1 Å, and hollows of different stacking aren't told apart. Wavenumbers are with the slab held still, so by the reduced mass the stretch of a bond to one of its atoms is too low, by up to about half where that atom is much the lighter. The layer is held still too, so the stretch of a heavy atom's bond to one of its light atoms can be several times too low. The layer's copies are spectators, and whatever the equation names is added to them. Every structure has that same count, which stay whole on the slab but are arranged anew, and its energy is taken against the layer alone, as its own search arranged it, which needn't be the lowest way. What is added can squeeze the spectators into the rest of a small cell, which can cost more than on a wide face at this coverage. Only a metal atom that is added, bare or in a complex, may bond to spectators, and not if one of its ligands is their like. Any other bond to one counts as another species, and so as another step. Whether such a layer would form, or last at a process's temperature, isn't tested here.", "the_layer_alone_in_rev-vdW-DF2": {"copies_by_their_bonds": {"C to 1 Co and 1 Si (×2); C to 1 Si": 4}}, "known_errors": ["Against 9 binding energies of H, O and small molecules on Ru, Rh and Ir, derived from measurements, the mean absolute error was 0.33 eV (29% of the mean size) in rev-vdW-DF2, 0.49 (43%) in r²SCAN+rVV10, 0.33 (29%) in optB88-vdW and 0.29 (25%) in RPBE. In rev-vdW-DF2, all of them were too strong. RPBE's error is mostly that of NH₃ and two alkanes, which it binds too weakly or not at all. In rev-vdW-DF2, 7 differences between them of over 0.2 eV (0.61 on average) were 25% off, and 100% had the right sign. So rev-vdW-DF2 missed our pass mark (0.2 eV and 25%, with differences under 50% off and 85% right in sign). Trends between faces are barely tested. No measured case had a halogen, a precursor or a large ligand, or was on Mo or a compound.", "That check is of clean faces. Among spectators only two values were checked, water's binding among O on Ru and CO's barrier to burning among O on Rh (with 0.44 of a layer, against the measured 0.5), and the mean absolute error was 0.18 eV (20% of the mean size) in rev-vdW-DF2, 0.33 (37%) in r²SCAN+rVV10, 0.18 (21%) in optB88-vdW and 0.27 (30%) in RPBE. These are too few for a pass.", "A lower arrangement may exist. A fragment that is no step's reactant has seldom had such a start.", "Of 161 random states and tops on covered faces, a search twice as long from another seed found one lower by over 0.1 eV for 29 (18%), by 1.12 eV at most, and only a higher one for 25. It found one for 1 of the 2 that had none.", "In 14 random cases with no spin in the narrower cells, VASP's r²SCAN+rVV10 gave the saddles' heights over their two ends within 0.008 eV of this program's on average (1.0% of their mean size), and 0.04 eV at worst."], "search": "The learned potential PET-MAD relaxed 56 starts, and then 32 changes to the lowest. The starts brought the free molecule down onto the layer or into a hole in it, or took its poses from the clean face, so a lower form may lie behind a barrier. Another learned potential relaxed the lowest again. DFT relaxed 4 of the proposed structures.", "reaction": "Si2Cl6(g) → Si2Cl6*", "its_energy_eV": {"covered": {"rev-vdW-DF2": -0.43, "r²SCAN+rVV10": -0.46, "optB88-vdW": -0.62, "RPBE": 0.37, "range": "0.99 eV, 211% of their mean size (0.19 eV without RPBE)", "signs": "differ, but only by RPBE's"}, "clean": {"rev-vdW-DF2": -0.49, "r²SCAN+rVV10": -0.51, "optB88-vdW": -0.65, "RPBE": 0.37}}, "rise_from_the_clean_face_eV": {"rev-vdW-DF2": 0.07, "r²SCAN+rVV10": 0.05, "optB88-vdW": 0.03, "RPBE": 0.0, "range": "0.07 eV, of values near zero (0.04 eV without RPBE)", "signs": "too near zero to tell"}, "in_rev-vdW-DF2": {"bonded": "it lies clear of the slab", "bonded_on_the_clean_face": "no bond to the slab", "bonds_to_the_slab_Å": "none, and the nearest contact is 5.75 Å", "own_bonds_Å": {"Cl1–Si2": 2.05, "Si2–Cl3": 2.05, "Si2–Cl4": 2.05, "Si2–Si5": 2.35, "Si5–Cl6": 2.05, "Si5–Cl7": 2.05, "Si5–Cl8": 2.05}, "bader_charge_e": -0.01, "bader_charges_e": {"Cl1": -0.72, "Si2": 2.15, "Cl3": -0.72, "Cl4": -0.72, "Si5": 2.15, "Cl6": -0.72, "Cl7": -0.72, "Cl8": -0.72}, "work_function_eV": {"the_layer_alone": 3.59, "with_it": 3.64}, "wavenumbers_cm-1": "11 14 21 26 32 40 44 64 67 116 119 124 165 168 197 199 229 330 435 563 565 575 578 594", "to_the_nearest_spectators_Å": ["Cl7–H(l) 2.79", "Cl4–H(l) 2.94", "Cl4–H(l) 3.02"], "structure_Å": "Cl1 0.00 0.00 8.59; Si2 0.97 0.26 6.80; Cl3 1.57 -1.56 6.08; Cl4 -0.32 1.12 5.45; Si5 2.82 1.65 7.19; Cl6 2.15 3.38 8.05; Cl7 3.84 2.11 5.48; Cl8 4.08 0.67 8.48; H(l) 3.38 -0.17 3.95; H(l) 0.71 3.83 4.94; H(l) -1.12 -1.61 4.42"}, "notes": ["Some of the clean face's values are from a cell of another width."], "run_times": ["a search for a fragment's layers with the learned potential PET-MAD (272 atoms): 11,290 s on 16 vCPUs (AMD EPYC).", "anneals by molecular dynamics, and relaxations with a learned potential, and not DFT (208 atoms): 55 s on one shared H100.", "relaxations with a learned potential, and not DFT, 2 runs (208 to 216 atoms): 2 to 3 s each on one shared H100.", "rev-vdW-DF2 relaxation of a slab in our DFT code, 8 runs (208 to 216 atoms): 308 to 2,307 s each on 16 vCPUs (AMD EPYC, Intel Xeon).", "rev-vdW-DF2 single point on a slab in our DFT code, with a search for lower electronic states, 2 runs (208 to 216 atoms): 565 to 681 s each on 32 vCPUs (AMD EPYC).", "a search for a fragment's poses with the learned potential PET-MAD (152 atoms): 1,192 s on 16 vCPUs (Intel Xeon).", "a search for a fragment's poses among spectators with the learned potential PET-MAD (216 atoms): 957 s on 16 vCPUs (Intel Xeon).", "r²SCAN+rVV10 single point on a slab in our DFT code, with a search for lower electronic states, 2 runs (208 to 216 atoms): 230 to 641 s each on 32 vCPUs (AMD EPYC, Intel Xeon).", "optB88-vdW single point on a slab in our DFT code, with a search for lower electronic states, 2 runs (208 to 216 atoms): 72 to 120 s each on 32 vCPUs (AMD EPYC, Intel Xeon).", "RPBE single point on a slab in our DFT code, with a search for lower electronic states, 2 runs (208 to 216 atoms): 67 to 82 s each on 32 vCPUs (AMD EPYC, Intel Xeon).", "rev-vdW-DF2 single point on a slab in our DFT code, with a search for lower electronic states (208 atoms): 142 s on 16 vCPUs (Intel Xeon).", "rev-vdW-DF2 force constants of an adsorbate by finite differences in our DFT code, 2 runs (216 atoms): 1,330 to 1,808 s each on 16 vCPUs (AMD EPYC, Intel Xeon)."]}